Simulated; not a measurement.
{"formula": "AgSe2O5", "space_group": "Pbcn", "property": "relaxed structure and formation energy", "method": {"name": "r²SCAN", "program": "dft", "known_error": "On oxides and halides in our tests, it missed measured formation enthalpies by 0.07 eV per atom and volumes by 1% on average. Its competing phases and elements may have used any of our builds. Put on one zero, their energies agreed within 0.13 meV per atom in nine of ten, but about one magnetic run in fifty ended in another state."}, "notes": ["A learned potential took the relaxation's first steps, and DFT finished it. No distortion of lower symmetry was looked for, except any that an order of spins or orbitals brings, so the crystal may be unstable against one.", "The hull is built from a list of measured and predicted phases of these elements, in the same method. Most of those were relaxed by a learned potential and then loosely by DFT, which in a few left the potential's cell as it was.", "In our tests the cohesive energies of 22 transition metals missed by 0.4 eV per atom on average, and a compound carries its elements' errors in proportion.", "A label such as O1 counts that element's sites, in the structure's order.", "The formation energy is relative to fcc Ag, trigonal Se and O₂ molecules.", "Its gap is called direct or indirect in the zone of the magnetic cell, which is twice as large as the crystal's primitive cell and folds its bands.", "r²SCAN can choose the wrong magnetic order, or give one to a crystal that really has none."], "caution": "Some of these results are doubtful; see the notes after them.", "structure": {"cell": {"a": 6.705, "b": 11.457, "c": 6.344}, "sites": [["Ag", "4c", 0, 0.0671, 0.25], ["Se", "8d", 0.1243, 0.3453, 0.0355], ["O", "4c", 0, 0.4255, 0.25], ["O", "8d", 0.1715, 0.0644, 0.5314], ["O", "8d", 0.2091, 0.228, 0.1589]], "relaxed_in": "r²SCAN", "before_relaxation": {"source": "a calculated one from the Alexandria database", "space_group": "Pbcn", "cell": {"a": 6.784, "b": 11.651, "c": 6.537}, "sites": [["Ag", "4c", 0, 0.0671, 0.25], ["Se", "8d", 0.1309, 0.3429, 0.0435], ["O", "4c", 0, 0.4243, 0.25], ["O", "8d", 0.1661, 0.065, 0.5353], ["O", "8d", 0.2177, 0.2272, 0.1701]]}}, "values": {"formation_energy_eV_per_atom": -0.586, "energy_above_hull_meV_per_atom": 47, "cohesive_energy_eV_per_atom": 3.35, "band_gap_eV": 0.35, "gap_is_direct": false, "least_direct_gap_eV": 0.39, "density_g_per_cm3": 4.71, "volume_Å3_per_atom": 15.23, "magnetic_order": "antiferromagnetic", "kind_of_order_is_decided_in_this_method": true, "net_moment_μB_per_formula_unit": 0.0, "dimensions_of_bonding": 3, "is_polar": false, "nearest_neighbours_Å": {"Se–O": 1.66, "Ag–O": 2.12}, "neighbours": {"Ag": "6 O (2 at 2.12, 2 at 2.35 and 2 at 2.39 Å) [AgO₆ octahedron, uneven bonds, angles 76 to 103°]", "Se": "3 O (1 at 1.66, 1 at 1.72 and 1 at 1.84 Å) [SeO₃ trigonal pyramid]", "O1": "2 Se at 1.84 Å (120° apart)", "O2": "1 Se at 1.72 Å and 2 Ag at 2.12 and 2.35 Å", "O3": "1 Se at 1.66 Å and 1 Ag at 2.39 Å (Se–O–Ag 123°)"}, "shortest_distances_of_other_pairs_Å": {"Ag–Ag": 3.52}, "lowest_mixture_of_other_formulas": [{"formula": "SeO2", "space_group": "P4_2/mbc", "share_of_atoms": 0.562, "formation_energy_eV_per_atom": -0.705, "structure_is_from": "the Materials Project"}, {"formula": "Ag2SeO4", "space_group": "Fddd", "share_of_atoms": 0.438, "formation_energy_eV_per_atom": -0.54, "structure_is_from": "the Materials Project"}], "energy_above_that_mixture_meV_per_atom": 47}, "notes_on_the_results": {"notes": ["Through its 6 O, Ag shares edges with 2 Ag, and corners with 6 Se. Through its 3 O, Se shares corners with 3 Ag and 1 Se (Se–O–Se 120°).", "Another structure of this formula, one built by analogy with a form of CuSe₂O₅, in space group C2/c, lies 43 meV per atom below the crystal. That structure has a formation energy of −0.629 eV per atom and 15.8 Å³ per atom, and is listed with 16 atoms in its primitive cell. On its own mesh of k-points, that structure's gap is 0.4 eV in r²SCAN (a full calculation may find another magnetic order, and a gap that differs by about 1 eV).", "Without a U, the gap in r²SCAN of a compound with moments on an open d shell can be several times too narrow."]}, "run_times": {"relaxation_and_ground_state": ["The learned potential PET-MAD, first guess at the structure, which DFT may not use (32 atoms): 10 s on 4 vCPUs (AMD EPYC).", "r²SCAN single point, 2 runs (32 atoms): 20 s (48 k-points, light settings) and 45 s (18 k-points, spin-polarised) on 4 vCPUs (Intel Xeon).", "r²SCAN single point, 17 runs (spin-polarised): from 9 s (32 atoms, 48 k-points, light settings) to 78 s (32 atoms, 96 k-points) on 16 vCPUs, summing to 7.8 min.", "r²SCAN relaxation, 4 runs (spin-polarised): from 48 s (64 atoms, 24 k-points, 8 steps) to 2.8 min (32 atoms, 48 k-points, 9 steps) on 16 vCPUs, summing to 7.5 min.", "r²SCAN single point with band energies, 3 runs (64 atoms, 48 k-points, spin-polarised): from 2.1 min (bands at 21 k-points) to 6.7 min (bands at 64 k-points) on 16 vCPUs (Intel Xeon), summing to 13 min.", "Together these used 7.5 vCPU-hours."]}}